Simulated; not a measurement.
{"formula": "WC", "space_group": "P-6m2", "property": "an error bar on a formation energy", "method": {"name": "BEEF-vdW's ensemble, starting from the crystal as relaxed in r²SCAN", "program": "VASP 6.6.1", "settings": {"compare": "elements"}, "run_in": "BEEF-vdW", "as_run": ["Energies in BEEF-vdW, by VASP. Each spread is one standard deviation over its ensemble of functionals, with the structures and densities held.", "The crystal was relaxed again in BEEF-vdW, without spin, as its ground state had no moments, and its volume grew by 1.1%."], "by_quantity": ["formation energy: BEEF-vdW, with its ensemble's spread"], "in_general": "The crystal, its elements and competing phases are relaxed in BEEF-vdW, a trained functional with an ensemble of variants (Wellendorff et al., 2012). Of our 124 nonmagnetic compounds, 65% had a measured enthalpy within one spread. BEEF-vdW's formation enthalpies were 0.18 eV per atom too shallow for insulators, 0.12 for carbides, nitrides and borides, and about right for intermetallics. The spread misses errors that all variants share, as in NiO. VASP gives the energies, their parts, forces and stresses, and ASE makes the ensemble's members from the parts. Our own scripts step the structures to their minima, take differences between phases, and work out the members' spread and shares."}, "notes": ["Energies in BEEF-vdW, by VASP. Each spread is one standard deviation over its ensemble of functionals, with the structures and densities held.", "It wasn't set against any competing phase."], "values": {"formation_energy_in_BEEF-vdW_in_eV_per_atom": -0.12, "spread_of_the_formation_energy_over_BEEF-vdW's_ensemble_in_eV_per_atom": 0.158}, "structure": {"cell": {"a": 2.912, "c": 2.836}, "sites": [["W", "1a", 0, 0, 0], ["C", "1d", "1/3", "2/3", 0.5]], "relaxed_in": "r²SCAN", "starting_structure": "a measured one from the Crystallography Open Database"}, "notes_on_the_results": {"notes": ["The crystal was relaxed again in BEEF-vdW, without spin, as its ground state had no moments, and its volume grew by 1.1%.", "Formation energy: −0.120 eV per atom, with a spread of 0.158, from bcc W (space group Im-3m) and graphite (space group P6_3/mmc)."], "on_the_method": {"uncertainty_of_the_calculation": {"formation energy": "0.16 eV per atom"}}}, "run_times": {"this_calculation": ["VASP, BEEF-vdW single point (2 atoms, 7×7×7 k-mesh, light settings): 8 s on 16 vCPUs (AMD EPYC).", "The learned potential PET-OMat, finite-difference Hessian to precondition DFT's relaxation, 2 runs (2 atoms): 8 to 10 s each on 4 vCPUs.", "VASP, BEEF-vdW relaxation, 2 runs (2 atoms, 3 steps): 48 s (14×14×14 k-mesh) and 73 s (6,156 k-points) on 16 vCPUs (AMD EPYC).", "VASP, BEEF-vdW single point with its error ensemble, 3 runs: from 21 s (1 atom, 19×19×19 k-mesh) to 32 s (4 atoms, 3,872 k-points) on 16 vCPUs (AMD EPYC), summing to 79 s.", "Together these used 57 vCPU-minutes."]}}